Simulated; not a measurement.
{"formula": "ThV2O6(SeO3)", "space_group": "Pbcm", "property": "effective masses", "method": {"name": "r²SCAN without spin–orbit coupling or phonons, as the bare bands' conductivity masses, averaged over each edge's carriers at 300 K", "program": "The DFT code and BoltzTraP2 26.3.1"}, "notes": ["A carrier's mass is the harmonic mean over directions.", "The distance to the next band is the least at one k-point, among the states within 0.1 eV of the edge.", "In reality an actinide's 5f bands are much changed by spin–orbit coupling and by correlation, which are left out, so the figures for any edge that is made of them are only a rough guide.", "Coordinates of k are in the reciprocal axes of the conventional cell.", "The remaining notes are on the crystal's structure and ground state.", "In our tests on thirteen oxides of pentavalent V, the gap in r²SCAN was from 13% narrower than the measured one to 30% wider, and more often wider."], "caution": "Some of these results are doubtful; see the notes after them.", "values": {"electron_mass_mₑ": 5.8, "electron_masses_by_direction_mₑ": {"along c": 3.4, "along a": 7.0, "along b": 12}, "electron_density_of_states_mass_mₑ": 7.7, "effective_density_of_conduction_states_at_300_K_per_cm3": 5.4e+20, "conduction_bottom_at": "near k = (0, 0, 0.26)", "distance_to_the_next_conduction_band_eV": 0.0, "hole_mass_mₑ": 12, "hole_masses_by_direction_mₑ": {"along b": 7.4, "along c": 13, "along a": 26}, "hole_density_of_states_mass_mₑ": 14, "effective_density_of_valence_states_at_300_K_per_cm3": 1.4e+21, "valence_top_at": "zone-boundary point k = (0.5, 0, 0)", "distance_to_the_next_valence_band_eV": 0.0}, "structure": {"cell": {"a": 6.873, "b": 14.521, "c": 7.153}, "sites": [["Th", "4d", 0.1457, 0.0458, 0.25], ["V", "4c", 0.4396, 0.25, 0], ["V", "4d", 0.1971, 0.7704, 0.25], ["Se", "4d", 0.307, 0.456, 0.25], ["O", "4c", 0.7227, 0.25, 0], ["O", "4d", 0.0268, 0.6905, 0.25], ["O", "4d", 0.1007, 0.8746, 0.25], ["O", "4d", 0.4791, 0.0117, 0.25], ["O", "4d", 0.4861, 0.7777, 0.25], ["O", "8e", 0.1745, 0.5105, 0.0749], ["O", "8e", 0.3028, 0.1597, 0.0475]], "relaxed_in": "r²SCAN", "starting_structure": "a measured one from the Crystallography Open Database"}, "ground_state": {"method": "r²SCAN", "program": "dft", "energy_above_hull_meV_per_atom": 6, "magnetic_order": "none"}, "notes_on_the_results": {"notes": ["A check of the slopes at some points suggests that the interpolation makes the electrons about 8% too light."], "on_the_method": {"known_error": "We have no test on bands as narrow as its electrons' and holes', whose masses depend strongly on the functional, and whose real carriers often hop as small polarons."}}, "run_times": {"this_property": ["r²SCAN single point with band energies, 7 runs (52 atoms, 18 k-points): from 8 s (bands at 1 k-point) to 2.9 min (bands at 320 k-points) on 16 vCPUs, summing to 9.3 min.", "BoltzTraP2, band interpolation and Boltzmann transport (52 atoms, 13 bands, 607 irreducible k-points): 11 s on 4 vCPUs (AMD EPYC).", "Together these used 2.5 vCPU-hours."]}}